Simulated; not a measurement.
{"material": "amorphous Ta₀.₈Ca₀.₂O₁.₆N₀.₄ on GaN", "family": "amorphous insulators on GaN and silicon carbide", "design": {"channel": "GaN", "host": "Ta", "guest": "Ca", "share": 0.2, "nitrogen": 0.2}, "what": "band alignment of amorphous Ta₀.₈Ca₀.₂O₁.₆N₀.₄ on GaN(0001)", "method": "The line-up is the mean of 10 stacks in r²SCAN, and the insulator's edges are the median of 6 vibrating cells in dielectric-dependent PBE0. All were quenched with the learned potential PET-MAD. The channel's edges are HSE06's, with spin–orbit coupling. The code is our DFT code, but for the channel's lattice and spin–orbit shift and the permittivity, which are VASP's. The interfaces are abrupt, with no interlayer. A stack has a gap if r²SCAN gives it over 0.3 eV at its one k-point. The others are averaged in, and the barriers are unsound if they are the majority. The optical permittivity is from r²SCAN in VASP.", "check_against_measurements": {"summary": "Barriers for holes were compared with 18 photoemission values from three groups, mostly of simple oxides on GaN. A change of insulator within one group's values was 0.63 eV off, against 1.03 eV for predicting no change, but among the metal oxides alone it was hardly better than predicting no change. Barriers for electrons failed the same check (1.6 eV off, no better than no change), and oxynitrides, the interface's own dipole and the other properties are unchecked.", "properties": {"barrier for holes": {"bar": "missed, with an error in a change of 0.63 eV, where 0.5 was allowed and predicting no change gives 1.03", "least_change_taken_as_resolved": "0.65 eV"}}, "failed": {"barrier for electrons": "an error in a change of 1.63 eV, against a bar of 0.50 and 1.60 for predicting no change"}}, "known_limit": "Against 12 measured cases on GaN and SiC, ten of this method's conduction edges were within about 0.8 eV, as often high as low. MgO's was about 3 eV too low, and that of an oxide of Al and Ti 1.5 eV too high. So a change in the barrier for electrons between insulators was no better than predicting none.", "caveats": ["By our own rule, a cell is partly crystallised if its cations' strongest Bragg peak is over half a perfect crystal's. Glassy ones have 0.15 to 0.4 of it, and some lie between.", "The hybrid's gaps of these glasses can miss those of real films by about 2 eV either way. Silica's is 9.9 eV against a measured 8.9 (Afanas'ev and Stesmans, 2000), and MgO's barriers on GaN are 2.3 eV for holes and 0.1 for electrons, against a measured 1.2 and 2.8 (Supardan and colleagues, 2019)."], "against_photoemission": "This very pair wasn't compared. In the check's Ta₂O₅ on GaN, the insulator's conduction edge over the channel's valence edge is 0.78 eV above one group's measured value, and the barrier for holes is 0.44 eV above one group's measured value. Nitrogen moves the valence edge, and this design may miss by another amount.", "percent_of_stacks_with_a_gap": 100.0, "channel_gap_ev": 3.154, "values": {"electron_barrier_ev": 0.916, "hole_barrier_ev": 0.347, "insulator_gap_ev": 4.417, "density_g_cm3": 6.863, "optical_permittivity": 4.388}, "standard_errors_of_sampling": {"electron_barrier_ev": 0.113, "hole_barrier_ev": 0.118, "insulator_gap_ev": 0.081, "density_g_cm3": 0.09, "optical_permittivity": 0.067}, "partly_crystallised_but_counted_with_the_rest": {"stacks": "0 of 10", "cells_of_the_glass": "0 of 6"}, "definitions": "The barrier for holes is the channel's valence edge less the insulator's, and that for electrons is the insulator's conduction edge less the channel's. By our own rule, the glass's valence edge passes over one filled level for every 20 anions, which in oxides usually puts it 0.2 to 0.7 eV under the highest, and with nitrogen can put it further. Its conduction edge passes over up to as many empty levels that are spread over fewer than ten atoms.", "run_times": ["r²SCAN and HSE06 on the channel's crystal in our DFT code (4 atoms): 11 s on 16 vCPUs (Intel Xeon).", "melt, quench and vibrations of the glass with PET-MAD, 6 runs (105 atoms): 1,223 to 2,577 s each on 4 vCPUs (AMD EPYC, Intel Xeon).", "r²SCAN relaxation of the glass in our DFT code, 6 runs (105 atoms): 438 to 1,226 s each on 16 vCPUs (Intel Xeon).", "levels of the glass in our DFT code, once with HSE06 and twice with dielectric-dependent PBE0, 6 runs (105 atoms): 366 to 1,167 s each on 16 vCPUs (Intel Xeon).", "melt and quench of the insulator on the channel with PET-MAD, 10 runs (281 atoms): 784 to 1,726 s each on 16 vCPUs (AMD EPYC, Intel Xeon).", "r²SCAN relaxation of the stack in our DFT code, 10 runs (371 atoms): 532 to 1,180 s each on 16 vCPUs (Intel Xeon)."]}